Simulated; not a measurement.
{"formula": "BaAgNiF6", "space_group": "C2", "property": "band gap", "method": {"name": "HSE06, without phonons or spin–orbit coupling", "program": "dft", "known_error": "In our tests on 44 magnetic insulators of 3d metals, HSE06 missed the measured gap, mostly an edge of absorption, by 0.7 eV on average, and was usually too wide."}, "notes": ["Whether the gap is direct is judged in the zone of the magnetic cell, which is twice as large as the crystal's primitive cell and folds its bands.", "The remaining notes are on the crystal's structure and ground state.", "r²SCAN+U can choose the wrong magnetic order, or give one to a crystal that really has none."], "caution": "The crystal's structure or ground state is in some doubt; see the notes after the results.", "structure": {"cell": {"a": 5.734, "b": 9.434, "c": 5.534, "beta": 91.91}, "sites": [["Ag", "2a", 0, 0, 0], ["Ba", "2b", 0, 0.3292, 0.5], ["Ni", "2a", 0, 0.6629, 0], ["F", "4c", 0.1307, 0.8257, 0.2051], ["F", "4c", 0.1453, 0.5272, 0.2281], ["F", "4c", 0.1995, 0.1581, 0.1872]], "relaxed_in": "r²SCAN+U (U = 2.4 eV on Ni)", "starting_structure": "a calculated one from the Alexandria database"}, "values": {"band_gap_eV": 2.4, "gap_type": "direct", "least_direct_gap_eV": 2.4, "sizes_of_the_largest_moments_within_atomic_spheres_μB": {"Ni": 1.75, "Ag": 0.63, "F": 0.12}}, "ground_state": {"method": "r²SCAN+U", "program": "dft", "energy_above_hull_meV_per_atom": 63, "band_gap_eV": 0.98, "magnetic_order": "antiferromagnetic", "kind_of_order_is_decided_in_this_method": false}, "notes_on_the_results": {"notes": ["The remaining notes are on the crystal's structure and ground state.", "The magnetic order is undecided, since the lowest states are too close to rank with confidence."]}, "run_times": {"this_property": ["HSE06 single point with band energies (18 atoms, 24 k-points, bands at 5 k-points, spin-polarised): 90 s on 16 vCPUs (AMD EPYC)."]}}